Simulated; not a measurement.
{"formula": "LaTaPt2Sn2", "space_group": "Pmn2_1", "property": "effective masses", "method": {"name": "r²SCAN without spin–orbit coupling or phonons, as the bare bands' conductivity masses, averaged over each edge's carriers at 300 K", "program": "The DFT code and BoltzTraP2 26.3.1", "known_error": "In our tests against HSE06 with spin–orbit coupling, r²SCAN's mean masses were 8% off for the electrons of 12 semiconductors and 13% off for the holes of nine, which were mostly too light."}, "notes": ["A carrier's mass is the harmonic mean over directions.", "The distance to the next band is the least at one k-point, among the states within 0.1 eV of the edge.", "Spin–orbit coupling on its heavy atoms can change the masses markedly.", "Coordinates of k are in the reciprocal axes of the conventional cell.", "The remaining notes are on the crystal's structure and ground state.", "In an intermetallic compound, boride, carbide or silicide of a transition metal, the gap in r²SCAN can be too wide as well as too narrow."], "caution": "Some of these results are doubtful; see the notes after them.", "values": {"electron_mass_mₑ": 0.79, "electron_masses_by_direction_mₑ": {"along a": 0.73, "along c": 0.76, "along b": 0.89}, "electron_density_of_states_mass_mₑ": 1.7, "effective_density_of_conduction_states_at_300_K_per_cm3": 5.5e+19, "conduction_bottom_at": "near k = (0, 0, 0.41)", "distance_to_the_next_conduction_band_eV": 0.0, "hole_mass_mₑ": 0.9, "hole_masses_by_direction_mₑ": {"along c": 0.47, "along a": 1.2, "along b": 2.8}, "hole_density_of_states_mass_mₑ": 1.8, "effective_density_of_valence_states_at_300_K_per_cm3": 6e+19, "valence_top_at": "near k = (0.17, 0.5, 0)", "distance_to_the_next_valence_band_eV": 0.12}, "structure": {"cell": {"a": 4.542, "b": 9.38, "c": 6.595}, "sites": [["La", "2a", 0, 0.1172, 0], ["Ta", "2a", 0, 0.6151, 0.002], ["Pt", "2a", 0, 0.3974, 0.7363], ["Pt", "2a", 0, 0.8329, 0.7783], ["Sn", "2a", 0, 0.1483, 0.5076], ["Sn", "2a", 0, 0.6197, 0.4832]], "relaxed_in": "r²SCAN", "starting_structure": "a calculated one from the Open Quantum Materials Database"}, "ground_state": {"method": "r²SCAN", "program": "dft", "energy_above_hull_meV_per_atom": 44, "magnetic_order": "none"}, "notes_on_the_results": {"notes": ["HSE06 puts the conduction bottom at zone-boundary point k = (0.5, 0, 0), so the electrons' masses may differ from these."]}, "run_times": {"this_property": ["r²SCAN single point with band energies, 2 runs (12 atoms, 90 k-points): 25 s (bands at 2 k-points) and 42 s (bands at 45 k-points) on 4 vCPUs (Intel Xeon).", "r²SCAN single point with band energies, 5 runs (12 atoms, 90 k-points): from 18 s (bands at 216 k-points) to 54 s (bands at 320 k-points) on 16 vCPUs, summing to 2.9 min.", "BoltzTraP2, band interpolation and Boltzmann transport (12 atoms, 8 bands, 630 irreducible k-points): 21 s on 4 vCPUs (Intel Xeon).", "Together these used 53 vCPU-minutes."]}}